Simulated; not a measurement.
{"formula": "ZrV2Fe9", "space_group": "R-3m", "property": "relaxed structure and formation energy", "method": {"name": "r²SCAN", "program": "dft", "known_error": "On magnetic metals in our tests, it missed measured formation enthalpies by 0.08 eV per atom and volumes by 2% on average. Its competing phases and elements may have used any of our builds. Put on one zero, their energies agreed within 0.13 meV per atom in nine of ten, but about one magnetic run in fifty ended in another state."}, "notes": ["A learned potential took the relaxation's first steps, and DFT finished it. No distortion of lower symmetry was looked for, except any that an order of spins or orbitals brings, so the crystal may be unstable against one.", "The hull is built from a list of measured and predicted phases of these elements, in the same method. Most of those were relaxed by a learned potential and then loosely by DFT, which in a few left the potential's cell as it was.", "In our tests the cohesive energies of 22 transition metals missed by 0.4 eV per atom on average, and a compound carries its elements' errors in proportion.", "The states at the Fermi level are averaged over about 0.1 eV.", "A label such as Fe1 counts that element's sites, in the structure's order.", "The formation energy is relative to ω-Zr (lower in r²SCAN than its usual form), bcc V and ferromagnetic bcc Fe.", "Our list of phases has no other structure of this formula, so none was compared.", "r²SCAN puts the magnetic metals Cr, Fe and Co too low in energy beside many of their compounds, so one that has been made can seem unstable, most of all where that element is among its competing phases. In our tests, the formation energies of CoSb, Co₂P, Zr₂Co, HfCo₂, FeGe, FeSi and Cr₃Si lay about 0.1 to 0.2 eV per atom above measured ones, but those of Pt's alloys with Cr or Fe (CrPt₃, FePt, FePt₃ and Fe₃Pt) lay about as far below.", "r²SCAN can give a metal moments that are too large, or that the real one lacks, and can choose the wrong order."], "structure": {"cell": {"a": 4.86, "c": 23.393}, "sites": [["Zr", "3a", 0, 0, 0], ["V", "6c", 0, 0, 0.1433], ["Fe", "3b", 0, 0, 0.5], ["Fe", "6c", 0, 0, 0.3328], ["Fe", "18h", 0.1659, 0.8341, 0.2473]], "relaxed_in": "r²SCAN", "before_relaxation": {"source": "a calculated one from the Alexandria database", "space_group": "R-3m", "cell": {"a": 4.74, "c": 23.282}, "sites": [["Zr", "3a", 0, 0, 0], ["V", "6c", 0, 0, 0.1427], ["Fe", "3b", 0, 0, 0.5], ["Fe", "6c", 0, 0, 0.3336], ["Fe", "18h", 0.1639, 0.8361, 0.2459]]}}, "values": {"formation_energy_eV_per_atom": -0.025, "energy_above_hull_meV_per_atom": 105, "cohesive_energy_eV_per_atom": 4.78, "band_gap_eV": 0.0, "states_at_fermi_level_per_eV_per_atom": 0.5, "unenhanced_sommerfeld_coefficient_mJ_per_K2_per_mol_of_atoms": 1.18, "density_g_per_cm3": 7.24, "volume_Å3_per_atom": 13.29, "magnetic_order": "ferrimagnetic", "kind_of_order_is_decided_in_this_method": true, "net_moment_μB_per_formula_unit": 15.93, "dimensions_of_bonding": 3, "is_polar": false, "nearest_neighbours_Å": {"Fe–Fe": 2.35, "V–Fe": 2.77, "Zr–Fe": 2.81}, "neighbours": {"Zr": "18 Fe (6 at 2.81 and 12 at 3.16 Å) and 2 V at 3.35 Å", "V": "12 Fe (6 at 2.77, 3 at 2.80 and 3 at 2.86 Å), 3 V at 3.01 Å and 1 Zr at 3.35 Å", "Fe1": "6 Fe at 2.35 Å and 6 V at 2.86 Å [icosahedron]", "Fe2": "9 Fe (3 at 2.44, 3 at 2.47 and 3 at 2.81 Å) and 3 Zr at 2.81 Å", "Fe3": "7 Fe at 2.35 to 2.47 Å, 3 V (2 at 2.77 and 1 at 2.80 Å) and 2 Zr at 3.16 Å [icosahedron]"}, "lowest_mixture_of_other_formulas": [{"formula": "VFe3", "space_group": "Immm", "share_of_atoms": 0.583, "formation_energy_eV_per_atom": -0.115, "structure_is_from": "our own calculations"}, {"formula": "ZrFe2", "space_group": "Fd-3m", "share_of_atoms": 0.25, "formation_energy_eV_per_atom": -0.199, "structure_is_from": "the Materials Project"}, {"formula": "VFe7", "space_group": "I4/mmm", "share_of_atoms": 0.167, "formation_energy_eV_per_atom": -0.08, "structure_is_from": "our own calculations"}], "energy_above_that_mixture_meV_per_atom": 105}, "run_times": {"relaxation_and_ground_state": ["The learned potential PET-OMat, first guess at the structure, which DFT may not use (12 atoms): 7 s on 4 vCPUs (AMD EPYC).", "r²SCAN single point (12 atoms, 64 k-points, spin-polarised): 4.4 min on 4 vCPUs (Intel Xeon).", "r²SCAN single point, 2 runs (12 atoms, 256 k-points, spin-polarised, light settings): 1.7 to 2.0 min each on 16 vCPUs (Intel Xeon).", "r²SCAN relaxation, 2 runs (12 atoms, 256 k-points, spin-polarised, 7 steps): 14 to 29 s each on 16 vCPUs (Intel Xeon).", "r²SCAN single point, 29 runs (12 atoms, 256 k-points, light settings): from 7 s to 7.2 min (spin-polarised) on 4 vCPUs, summing to 33 min.", "r²SCAN single point, 56 runs (spin-polarised): from 10 s to 2.6 min (both of those: 12 atoms, 256 k-points, light settings) on 16 vCPUs, summing to 40 min.", "r²SCAN single point, with its SCF unconverged (12 atoms, 256 k-points, spin-polarised, light settings): 2.1 min on 4 vCPUs (AMD EPYC).", "r²SCAN single point with band energies (12 atoms, 500 k-points, bands at 154 k-points, spin-polarised): 36 s on 16 vCPUs (Intel Xeon).", "Together these used 15 vCPU-hours."]}}